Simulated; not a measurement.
{"formula": "Ca6Bi2AsP", "space_group": "P2_1/c", "property": "band gap", "method": {"name": "HSE06, without phonons or spin–orbit coupling, but for the values that name the coupling", "program": "dft", "known_error": "In our tests on 56 compounds of Tl, Pb or Bi, HSE06 without spin–orbit coupling missed the measured gap by 0.5 eV on average, and was usually too wide."}, "notes": ["The change that spin–orbit coupling makes to the gap is from HSE06 made self-consistent with it.", "In our tests on 16 gaps under 4 eV, HSE06 with the coupling was 0.2 eV narrower than measured on average, and it can be 1 eV narrower in an ionic crystal."], "values": {"band_gap_eV": 1.37, "gap_type": "direct", "valence_top_at": "Γ", "conduction_bottom_at": "Γ", "least_direct_gap_eV": 1.37, "band_gap_with_spin_orbit_eV": 1.05, "least_direct_gap_with_spin_orbit_eV": 1.05}, "structure": {"cell": {"a": 7.514, "b": 7.875, "c": 13.065, "beta": 125.12}, "sites": [["Ca", "4e", 0.1447, 0.0444, 0.2525], ["Ca", "4e", 0.2504, 0.6944, 0.054], ["Ca", "4e", 0.3635, 0.1993, 0.0547], ["Bi", "4e", 0.2678, 0.0653, 0.7499], ["As", "2a", 0, 0, 0], ["P", "2d", 0.5, 0, 0.5]], "relaxed_in": "r²SCAN+rVV10", "starting_structure": "a calculated one from the Alexandria database"}, "ground_state": {"method": "r²SCAN+rVV10", "program": "dft", "energy_above_hull_meV_per_atom": 6, "band_gap_eV": 1.3, "band_gap_with_spin_orbit_eV": 1.02, "magnetic_order": "none"}, "run_times": {"this_property": ["HSE06 single point with band energies (20 atoms, 24 k-points, bands at 4 k-points): 53 s on 32 vCPUs (AMD EPYC).", "HSE06 single point (20 atoms, 8 k-points): 20 s on 16 vCPUs (AMD EPYC).", "HSE06+SOC single point (20 atoms, 8 k-points): 94 s on 32 vCPUs (AMD EPYC).", "Together these used 84 vCPU-minutes."]}}